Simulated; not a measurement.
{"formula": "IrAsS4", "space_group": "C2/m", "property": "lattice thermal conductivity", "of": {"temperature_K": 600}, "method": {"name": "the phonons' Boltzmann equation with three-phonon, four-phonon and isotope scattering, and wave-like tunnelling between branches, on forces from r²SCAN+rVV10", "program": "The DFT code, phono3py 4.13 and FourPhonon 1.3, with our own scripts for the force constants", "known_error": "In our test of r²SCAN+rVV10 near 300 K on 14 crystals of layers or chains, and none of molecules, it was typically a factor of 1.4 from the measured value, and mostly too high."}, "notes": ["The conductivity is a mean over directions, for the perfect lattice as it is at 0 K, whether or not that survives to this temperature.", "The force constants were fitted to the forces in 244 randomly displaced supercells, with Born charges found by perturbation theory with r²SCAN.", "Across weak bonds the value is the least sure: in three layered crystals, other random supercells moved it by 11 to 24%, and the ratio of the best direction to the worst by up to 37%.", "The strongest bonds set the cubic forces' share, which says little of a loosely held atom.", "The carriers' medians are weighted by the heat that each mode carries, and that of the free path needn't be the product of the other two. These medians follow whichever modes still carry the heat, so more scattering can raise them.", "The carriers' speed along a direction is only its part that way, and the figures that name no direction are of the mean.", "Branches are counted from the lowest at each wavevector.", "The phonons' mesh has 2,090 wavevectors, and a listed mode's share of the heat is that of all its equivalent wavevectors together. The modes nearest Γ also stand for the longer waves that the mesh misses, so their shares, and those of the lowest frequencies, depend on the mesh.", "Tunnelling between branches is in the conductivity, and is left out of the shares of the heat and of the medians.", "The grains' walls are taken to scatter every phonon. The values by axis within one grain include tunnelling.", "The crystal is taken as perfectly ordered, and any mixing of its elements on one kind of site, as in a solid solution, would usually lower the conductivity, and greatly if their masses differ widely.", "An element's sites are numbered in the order in which the structure lists them.", "Wavevectors q are in the reciprocal axes of the conventional cell.", "The values leave out spin–orbit coupling."], "caution": "The crystal's structure or ground state is in some doubt; see the notes after the results.", "values": {"conductivity_W_per_m_K": 11, "conductivity_by_axis_W_per_m_K": {"a": 4.0, "b": 17, "c": 15}, "principal_conductivities_W_per_m_K": [0.89, 15, 17], "isotopically_pure_conductivity_W_per_m_K": 11, "conductivity_in_100_nm_grains_W_per_m_K": 7.4, "conductivity_by_axis_within_one_100_nm_grain_W_per_m_K": {"a": 2.5, "b": 12, "c": 9.8}, "frequency_below_which_heat_is_carried_in_100_nm_grains_cm-1": {"50%": 86, "90%": 186}, "percent_of_heat_by_the_lowest_three_branches_in_100_nm_grains": 74, "lattice_thermal_diffusivity_mm2_per_s": 5.3, "isochoric_heat_capacity_MJ_per_m3_K": 2.08, "heat_carriers": {"median_free_path_nm": 34, "median_speed_km_per_s": 3.3, "median_lifetime_ps": 9.2, "percent_of_heat_capacity_that_carries_half_the_heat": 2.9}, "heat_carriers_along_the_best_direction": {"median_speed_km_per_s": 2.8, "median_lifetime_ps": 7.8, "percent_of_heat_capacity_that_carries_half_the_heat": 2.4}, "heat_carriers_along_the_worst_direction": {"median_speed_km_per_s": 1.1, "median_lifetime_ps": 41, "percent_of_heat_capacity_that_carries_half_the_heat": 0.13}, "frequency_below_which_heat_is_carried_cm-1": {"50%": 69, "90%": 158}, "percent_of_heat_by_frequency_cm-1": {"0 to 25": 7, "25 to 50": 28, "50 to 75": 20, "75 to 100": 16, "100 to 125": 11, "125 to 150": 7, "150 to 175": 4, "175 to 200": 2, "200 to 225": 2, "over 225": 4}, "percent_of_heat_by_branch": {"1": 21, "2": 24, "3": 36, "4": 8, "5": 5, "6": 2, "7 to 18": 4}, "modes_that_carry_the_most_heat": [{"branch": 3, "at": "q = (0, 0, 1/11)", "equivalent_wavevectors": 2, "frequency_cm-1": 32, "speed_km_per_s": 6.2, "lifetime_ps": 75, "percent_of_heat": 1.8}, {"branch": 3, "at": "q = (1/5, 1/19, 0)", "equivalent_wavevectors": 4, "frequency_cm-1": 32, "speed_km_per_s": 5.3, "lifetime_ps": 49, "percent_of_heat": 1.5}, {"branch": 3, "at": "q = (0, 1/19, 0)", "equivalent_wavevectors": 2, "frequency_cm-1": 29, "speed_km_per_s": 5.8, "lifetime_ps": 71, "percent_of_heat": 1.4}, {"branch": 3, "at": "q = (1/5, 0, −1/11)", "equivalent_wavevectors": 2, "frequency_cm-1": 33, "speed_km_per_s": 6.1, "lifetime_ps": 53, "percent_of_heat": 1.3}, {"branch": 3, "at": "q = (1/5, 1/19, −1/11)", "equivalent_wavevectors": 4, "frequency_cm-1": 43, "speed_km_per_s": 6.0, "lifetime_ps": 31, "percent_of_heat": 1.2}, {"branch": 2, "at": "q = (1/5, 1/19, 0)", "equivalent_wavevectors": 4, "frequency_cm-1": 22, "speed_km_per_s": 3.8, "lifetime_ps": 73, "percent_of_heat": 1.1}, {"branch": 3, "at": "q = (0, 1/19, 1/11)", "equivalent_wavevectors": 4, "frequency_cm-1": 44, "speed_km_per_s": 6.0, "lifetime_ps": 25, "percent_of_heat": 1.0}, {"branch": 3, "at": "q = (1/5, 0, 1/11)", "equivalent_wavevectors": 2, "frequency_cm-1": 34, "speed_km_per_s": 5.5, "lifetime_ps": 61, "percent_of_heat": 0.9}], "heat_capacity_weighted_anharmonic_linewidth_percent_of_frequency": 1.5, "cubic_forces_at_classical_thermal_displacements_percent_of_harmonic": 18, "four_phonon_percent_of_heat_carrying_phonons_scattering": 7, "tunnelling_percent_of_conductivity": 1}, "structure": {"cell": {"a": 12.405, "b": 3.495, "c": 5.981, "beta": 117.17}, "sites": [["Ir", "2a", 0, 0, 0], ["As", "2d", 0, 0.5, 0.5], ["S", "4i", 0.1213, 0, 0.7916], ["S", "4i", 0.3877, 0, 0.7281]], "relaxed_in": "r²SCAN+rVV10", "starting_structure": "a calculated one from the Alexandria database"}, "ground_state": {"method": "r²SCAN+rVV10", "program": "dft", "energy_above_hull_meV_per_atom": 9, "magnetic_order": "none"}, "notes_on_the_results": {"notes": ["The direction of the lowest principal value lies 1° from the normal to b and c.", "The conductivity would be 10% higher without four-phonon scattering, and 9% lower in the relaxation-time approximation.", "Our own correction for the longest sound waves, which phono3py's mesh samples poorly, gives 7% of the conductivity.", "By the fitted force constants, the lowest optical mode at Γ is 126 cm⁻¹, moving the atoms mostly along b, with 77% of its kinetic energy on As and 18% on Ir; and the lowest mode of the waves that double the cell, at the zone-boundary point q = (1, 0, 0), is 29 cm⁻¹, moving the atoms mostly along b, with 48% of its kinetic energy on Ir, 28% on S (14% on S2 and 14% on S1) and 24% on As. Under 40 cm⁻¹ the fit can be off by tens of cm⁻¹, and can hide a weak instability. A mode can be low because its atoms are heavy, so these shares needn't show which atom is held most loosely.", "A separate calculation of its harmonic spectrum, by frozen waves, found no imaginary mode at its own wavevectors.", "The remaining notes are on the crystal's structure and ground state.", "In r²SCAN+rVV10, a gap as narrow as this crystal's is often half the real one, or less."]}, "run_times": {"this_property": ["Drawing of randomly displaced supercells: 1 s on 4 vCPUs (Intel Xeon).", "r²SCAN+rVV10 single point, 248 runs: from 6 s (18 atoms, 48 k-points) to 23 s (30 atoms, 72 k-points) on 16 vCPUs, summing to 52 min.", "r²SCAN DFPT permittivity and Born charges with their ground state (6 atoms, 192 k-points, 972-point k-mesh for the density and further k-points of its own for the field's response): 42 s on 16 vCPUs (AMD EPYC).", "phono3py and FourPhonon, phonon Boltzmann transport with three-phonon scattering and randomly sampled four-phonon processes, after a fit of force constants to given forces (6 atoms, 2,090 three-phonon q-points): 12 min on 16 vCPUs (AMD EPYC).", "Together these used 17 vCPU-hours."]}}